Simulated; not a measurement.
{"formula": "ZnTiW(PO4)3", "space_group": "R3c", "property": "orbital make-up of the electronic states", "method": {"name": "r²SCAN+U (U = 1.4 eV on Ti and 3 eV on W), with Löwdin's projections of the states", "program": "our DFT code", "known_error": "In our tests on eleven compounds of Cr to Ni, VASP's U, which acts on other orbitals than our DFT code's, gave the d states 1 to 9 points more of the valence edge, in one made the lowest empty state another band's, and moved the d states' centre up by up to 0.4 eV and the anion's p down by up to 0.6 in the five where those were compared, while another choice of orbitals often changes a share by 10 to 60% of itself."}, "notes": ["Our DFT code projects the states on free atoms' orbitals, made orthogonal by Löwdin's method, and our own script averages over energy, so counts and shares are approximate.", "A shell's centre is the mean energy of the middle 80% of its filled states, over all its element's atoms, and its marks are the means around their 10% and 90% points. Its count includes its share of the bonds, so a formally empty shell has one too.", "What a shell has below the lowest energy that is counted, as in the 2s bands of N, O and F, is left out, so its count can be short.", "In our tests against measurement (in arXiv:1505.05245 and arXiv:2007.11150), r²SCAN put the d states of Zn and Cd 1.6 to 3.2 eV too high.", "Energies are from the valence-band top, and states are counted down to −12 eV, or −17 for Zn 3d. A shell may have gaps between its marks, so its centre is a mean and needn't be a level. Weight in a distant band can pull a mark far out, and the centre too.", "The U lowers the filled states of the shell that it acts on and raises the empty ones, so these figures depend on its size.", "The shares of the highest filled and the lowest empty state are means over any states that are degenerate with them. Those within 0.3 eV can differ, since a flatter band nearby can outweigh that state.", "The rest of the states lies in shells that aren't named, such as most elements' outer s, or in no orbital, as between the atoms. Most metals' empty p shells aren't projected on, so their neighbours' counts and shares take in part of that weight.", "These states are calculated without spin–orbit coupling, which would split W 5d.", "The remaining notes are on the crystal's structure and ground state.", "The gap in r²SCAN+U may be too narrow, but a U on Mo or W can also open a gap in a crystal that is really a metal.", "The magnetic orders were compared without spin–orbit coupling, which is strong on W, and can change which is lowest.", "r²SCAN+U can choose the wrong magnetic order, or give one to a crystal that really has none."], "caution": "The crystal's structure or ground state is in some doubt; see the notes after the results.", "values": {"filled_shells": {"Zn 3d": {"electrons_per_atom": 10.0, "centre_eV": -7.25, "lower_mark_eV": -8.4, "upper_mark_eV": -5.8}, "Ti 3d": {"electrons_per_atom": 1.9, "centre_eV": -6.36, "lower_mark_eV": -9.8, "upper_mark_eV": -2.9}, "W 5d": {"electrons_per_atom": 3.9, "centre_eV": -3.19, "lower_mark_eV": -8.8, "upper_mark_eV": -0.1}, "P 3p": {"electrons_per_atom": 1.0, "centre_eV": -7.88, "lower_mark_eV": -9.2, "upper_mark_eV": -5.0}, "O 2p": {"electrons_per_atom": 5.0, "centre_eV": -5.68, "lower_mark_eV": -9.3, "upper_mark_eV": -3.3}}, "shares_within_0.3_eV_of_the_valence_band_top_percent": {"W 5d": 63, "O 2p": 28, "Ti 3d": 4, "P 3p": 2, "the rest": 3}, "shares_within_0.3_eV_of_the_conduction_band_bottom_percent": {"Ti 3d": 79, "O 2p": 14, "W 5d": 2, "P 3p": 1, "the rest": 4}, "shares_of_the_highest_filled_state_percent": {"W 5d": 63, "O 2p": 33, "P 3p": 1, "Ti 3d": 1, "the rest": 3}, "shares_of_the_lowest_empty_state_percent": {"Ti 3d": 78, "O 2p": 13, "W 5d": 3, "P 3p": 1, "the rest": 6}, "other_spins_edge_below_the_valence_band_top_eV": 2.7, "other_spins_edge_above_the_conduction_band_bottom_eV": 0.19, "top_and_bottom_have_opposite_spins": false}, "structure": {"cell": {"a": 8.681, "c": 20.747}, "sites": [["Zn", "6a", 0, 0, -0.0012], ["Ti", "6a", 0, 0, 0.1443], ["W", "6a", 0, 0, 0.3571], ["P", "18b", 0.0085, 0.3015, 0.2488], ["O", "18b", 0.0017, 0.1907, 0.189], ["O", "18b", 0.0091, 0.1866, 0.9237], ["O", "18b", 0.0217, 0.2151, 0.3092], ["O", "18b", 0.1744, 0.4885, 0.2397]], "relaxed_in": "r²SCAN+U (U = 1.4 eV on Ti and 3 eV on W)", "starting_structure": "a calculated one from the Alexandria database"}, "ground_state": {"method": "r²SCAN+U", "program": "our DFT code", "energy_above_hull_meV_per_atom": 57, "magnetic_order": "ferromagnetic", "kind_of_order_is_decided_in_this_method": false}, "notes_on_the_results": {"notes": ["The remaining notes are on the crystal's structure and ground state.", "Started from a learned potential's guess instead, DFT relaxes the crystal into another form, with space group Cc and 12.58 Å³ per atom, which is 16 meV per atom lower, and which the energy above the hull doesn't count.", "The lowest calculated mixture of competing phases rests on the fitted energy of W, with which that metal's compounds are usually off by 0.1 eV for each of its atoms, and seldom by over 0.3. Alloys and other metal-rich compounds of W are left out in r²SCAN+U, and one of them might lower the mixture.", "The magnetic order is undecided, since the lowest states are too close to rank with confidence.", "The gap depends on the order: in r²SCAN+U and on the same k-points, another state, with opposed spins and no net moment, has a gap that is 0.18 eV wider."]}, "run_times": {"this_property": ["Our DFT code, r²SCAN+U single point with density of states (36 atoms, 4×4×4 k-mesh, 8×8×8 k-mesh for the density of states, spin-polarised): 3.3 min on 16 vCPUs (AMD EPYC)."]}}